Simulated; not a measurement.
{"material": "amorphous SiO₂/largely crystalline HfO₂ with an oxide layer of 50% Nb and 50% Y", "family": "dipole layers between amorphous silica and largely crystalline hafnia", "design": {"dopant": "Nb", "codopant": "Y", "share": 50}, "added_cations_1e14_per_cm2": {"Nb": 3.63, "Y": 3.63}, "method": "Learned potentials made this structure. NEP89 quenched the two films, and PET-MAD relaxed them, and then, with every mass set to 25 u, melted the middle of the stack at 5000 K, held it at 3200 K for 4.5 ps, cooled it to 1400 K in 9 ps and then to 100 K, and relaxed it. r²SCAN at 500 eV (PAW, Γ point, dipole correction) then relaxed it for up to 12 steps, towards 0.12 eV/Å. Atoms tagged 0 stayed where the potentials put them, and those tagged 2 moved as one body. The undoped stacks' and crystalline oxides' values were calculated beforehand in the DFT code, with the same PAW files. A threshold shift is the vacuum step of a blank, which is the same stack with a layer of HfO₂, less this stack's.", "check_against_measurements": "This method missed its check: for six elements, differences between mean shifts were 0.32 V off, where 0.25 was allowed and predicting no change gives 0.44. That supports a large change's direction, and not its size. The other quantities are unchecked. No measured shift was compared for Nb. Measured with Y alone, in other stacks: −0.14 V for 0.1 nm of its oxide, and −0.22 V for 0.7 nm (Zheng et al., IEEE Transactions on Electron Devices, 2022).", "limits": "There is no silicon channel, gate metal or fixed charge, and the layer was put at the interface by hand. The potentials have no explicit long-range electrostatics. PET-MAD's energies favour large dipoles more than r²SCAN's do, so it probably exaggerates differences between layers. The slab's free faces can set its gap. The melt's height is fixed by an assumed volume for each oxide, which the added thickness mostly repeats.", "note": "This is one small glass. Its step scatters from glass to glass by 0.6 to 1.2 V, depending on the layer, so only the mean of many is a prediction. A state's shares are as the DFT code divides it among the atoms, and another division would give other shares.", "zero_of_the_shifts": "The blank only adds HfO₂ to HfO₂, which should shift nothing, yet its vacuum step lies 0.26 ± 0.05 V from that of the stack with no layer, for an unknown cause. So the zero of these shifts is unsure by about that much, and those from the blank were mostly more negative than the measured ones. This layer's mean shift is negative from the blank and positive from the stack with no layer, so the calculation doesn't show which way it moves a threshold.", "threshold_shift_of_all_cells_V": {"mean": -0.158, "standard_error": 0.061, "cells": 126, "mean_from_the_stack_with_no_layer": 0.104}, "r2SCAN": {"vacuum_step_hafnia_less_silica_eV": -1.892, "slab_gap_eV": 2.889, "highest_filled_state_shares": {"O": 0.94, "Si": 0.02, "Hf": 0.02, "Nb": 0.0, "Y": 0.02}, "lowest_empty_state_shares": {"O": 0.33, "Si": 0.0, "Hf": 0.05, "Nb": 0.61, "Y": 0.01}, "threshold_shift_V": 0.03, "largest_force_left_eV_per_angstrom": 0.077, "dopants": {"Nb": {"effective_coordination_number": 4.21, "oxygen_bond_angstrom": 1.887, "share_of_its_oxygens_on_Si": 0.0, "share_of_its_oxygens_on_Hf": 0.67}, "Y": {"effective_coordination_number": 5.56, "oxygen_bond_angstrom": 2.269, "share_of_its_oxygens_on_Si": 0.11, "share_of_its_oxygens_on_Hf": 0.74}}, "Si_O_Si_bridges": 47, "oxygens_on_one_Si": 2, "O_O_bonds": 0}, "structure_from_the_learned_potentials": {"cell_angstrom": [10.5, 10.5, 29.0], "elements": "O O O O Si O Si O O O O O Si O O Si Si Si O Si Si O O O Si O Si O O Si O O O Si O O O O O Si Si O O Si O O O O O Si Si O O O O O O Si Si O Si O O O Si Si O O Si O O Si O Hf Hf O O O O O O O O O O O O Hf O O Hf Hf O O O Hf Hf O O Hf O Hf Hf O Hf Hf Hf Hf O O Hf O Hf O O O O O O O O O O Hf O O O O Hf Hf Hf Hf O O O O Hf O Hf O O Hf O O O O Nb O Nb Y Nb Y O O O Y Nb O O Y O O O O O O O O", "tags": "010011110010000101000110111100010010000011101100100010111111000110101101212112222211122112221222111211121121112222121111211121222112122222212111111111111111111111111111", "positions_angstrom": [[7.958, 3.794, 7.388], [6.044, 8.475, 9.802], [5.118, 6.359, 5.088], [9.864, 5.05, 5.837], [2.869, 9.756, 9.267], [0.77, 2.798, 9.524], [3.219, 4.546, 10.822], [6.207, 10.103, 11.795], [9.252, 0.925, 7.54], [0.346, 1.408, 5.407], [4.725, 4.12, 11.359], [6.62, 9.999, 7.402], [1.799, 3.466, 8.351], [5.679, 4.941, 7.177], [5.818, 0.955, 5.229], [0.093, 7.714, 11.713], [1.825, 1.175, 6.084], [5.918, 8.538, 11.436], [1.164, 7.209, 6.295], [4.845, 2.131, 5.78], [5.746, 4.946, 5.544], [6.436, 3.706, 9.441], [6.624, 2.252, 11.567], [1.703, 10.051, 6.09], [0.867, 1.321, 10.207], [7.044, 7.542, 12.04], [7.994, 6.344, 11.506], [7.31, 4.852, 11.687], [5.318, 7.782, 7.418], [0.31, 5.913, 6.869], [3.46, 8.271, 5.743], [2.087, 4.201, 11.874], [8.858, 8.914, 8.569], [5.643, 9.071, 8.351], [2.757, 8.857, 10.577], [2.117, 8.838, 8.168], [7.311, 4.863, 5.08], [4.976, 3.59, 5.028], [1.847, 2.175, 7.372], [2.095, 8.552, 6.57], [9.346, 7.473, 9.118], [2.122, 9.466, 14.203], [7.707, 0.544, 9.787], [9.296, 1.217, 5.91], [9.504, 6.564, 12.148], [3.063, 3.92, 9.278], [4.357, 10.012, 8.669], [9.771, 6.56, 7.894], [8.214, 6.628, 9.913], [6.4, 3.652, 7.861], [5.002, 7.804, 5.818], [8.697, 2.614, 5.334], [0.123, 7.706, 10.106], [8.28, 0.032, 5.361], [10.283, 0.231, 9.701], [8.538, 0.663, 12.332], [3.278, 6.188, 10.606], [8.948, 0.024, 8.848], [7.265, 0.773, 11.352], [1.626, 7.389, 12.315], [6.719, 10.214, 5.765], [3.318, 1.574, 5.506], [5.481, 2.404, 7.29], [0.597, 1.192, 11.822], [10.064, 0.248, 12.691], [8.514, 4.124, 5.892], [2.292, 0.692, 9.711], [6.064, 8.851, 5.14], [6.252, 3.743, 11.031], [10.195, 9.14, 12.332], [1.253, 4.799, 7.602], [3.086, 7.544, 11.425], [6.518, 2.464, 22.148], [9.049, 9.484, 19.821], [7.982, 2.461, 23.541], [0.097, 6.004, 14.755], [4.997, 6.123, 18.211], [1.265, 5.964, 22.152], [1.265, 9.468, 22.148], [1.268, 2.467, 22.158], [9.24, 9.477, 21.951], [4.029, 7.718, 23.907], [7.92, 0.706, 20.09], [10.429, 0.739, 20.313], [7.423, 7.308, 16.799], [6.835, 4.209, 23.97], [3.992, 9.478, 21.952], [1.263, 0.703, 18.647], [2.46, 7.562, 16.342], [4.027, 4.216, 23.918], [5.405, 7.712, 22.442], [7.987, 5.961, 23.54], [10.346, 9.648, 18.299], [1.59, 7.716, 23.96], [9.243, 2.465, 21.959], [5.399, 0.714, 22.44], [1.496, 7.489, 14.66], [6.266, 2.863, 14.561], [6.735, 1.029, 16.569], [0.149, 0.717, 22.443], [5.181, 0.737, 20.301], [6.466, 7.74, 18.482], [3.785, 9.433, 19.828], [6.84, 7.712, 23.966], [3.663, 6.035, 19.843], [6.47, 0.642, 18.667], [7.987, 9.466, 23.537], [3.715, 2.389, 19.834], [10.099, 4.266, 20.204], [2.639, 0.72, 20.217], [2.737, 5.964, 23.537], [6.514, 9.463, 22.152], [2.736, 2.465, 23.546], [9.275, 4.216, 23.914], [2.62, 4.128, 20.001], [1.583, 0.714, 23.969], [2.422, 2.345, 18.243], [5.067, 2.204, 18.172], [5.159, 7.665, 20.308], [0.905, 0.641, 16.541], [9.274, 0.713, 23.915], [10.395, 7.73, 20.252], [5.201, 4.15, 20.097], [9.207, 6.127, 19.808], [6.832, 0.714, 23.966], [5.29, 9.437, 18.396], [4.025, 0.717, 23.914], [1.586, 4.218, 23.972], [0.152, 7.717, 22.438], [9.144, 2.393, 19.863], [1.265, 4.02, 18.229], [0.151, 4.213, 22.446], [10.073, 6.048, 17.964], [9.242, 5.967, 21.954], [9.279, 7.718, 23.908], [3.994, 5.962, 21.954], [2.736, 9.469, 23.536], [3.992, 2.469, 21.96], [5.399, 4.21, 22.445], [5.305, 4.104, 16.662], [6.516, 5.96, 22.155], [9.049, 6.374, 16.082], [7.449, 2.843, 18.794], [2.512, 9.668, 18.265], [1.796, 4.152, 16.344], [10.352, 2.412, 18.311], [7.927, 4.01, 14.622], [3.876, 1.128, 15.626], [5.357, 2.145, 16.055], [1.215, 4.208, 13.889], [1.982, 0.633, 14.998], [3.461, 5.606, 16.342], [10.193, 8.18, 15.939], [7.419, 5.504, 18.972], [2.644, 7.736, 19.977], [1.263, 7.822, 18.155], [6.172, 4.235, 18.439], [2.318, 5.819, 18.287], [10.274, 0.352, 14.291], [9.4, 10.098, 16.307], [9.476, 3.416, 13.931], [7.9, 7.78, 19.904], [8.353, 4.336, 16.395], [7.879, 5.813, 14.361], [7.815, 9.644, 18.109], [1.942, 2.124, 14.028], [4.516, 7.984, 12.085], [2.722, 5.922, 14.335]]}, "structure_after_r2SCAN": {"cell_angstrom": [10.5, 10.5, 29.0], "elements": "O O O O Si O Si O O O O O Si O O Si Si Si O Si Si O O O Si O Si O O Si O O O Si O O O O O Si Si O O Si O O O O O Si Si O O O O O O Si Si O Si O O O Si Si O O Si O O Si O Hf Hf O O O O O O O O O O O O Hf O O Hf Hf O O O Hf Hf O O Hf O Hf Hf O Hf Hf Hf Hf O O Hf O Hf O O O O O O O O O O Hf O O O O Hf Hf Hf Hf O O O O Hf O Hf O O Hf O O O O Nb O Nb Y Nb Y O O O Y Nb O O Y O O O O O O O O", "tags": "010011110010000101000110111100010010000011101100100010111111000110101101212112222211122112221222111211121121112222121111211121222112122222212111111111111111111111111111", "positions_angstrom": [[7.958, 3.794, 7.388], [6.1, 8.491, 9.793], [5.118, 6.359, 5.088], [9.864, 5.05, 5.837], [2.875, 9.767, 9.251], [0.806, 2.82, 9.546], [3.393, 4.57, 10.683], [6.298, 10.104, 11.815], [9.252, 0.925, 7.54], [0.346, 1.408, 5.407], [4.87, 4.178, 11.298], [6.62, 9.999, 7.402], [1.799, 3.466, 8.351], [5.679, 4.941, 7.177], [5.818, 0.955, 5.229], [0.239, 7.706, 11.713], [1.825, 1.175, 6.084], [6.025, 8.543, 11.424], [1.164, 7.209, 6.295], [4.845, 2.131, 5.78], [5.746, 4.946, 5.544], [6.528, 3.69, 9.435], [6.73, 2.26, 11.573], [1.703, 10.051, 6.09], [0.903, 1.334, 10.22], [7.149, 7.55, 12.052], [8.117, 6.361, 11.508], [7.451, 4.863, 11.692], [5.318, 7.782, 7.418], [0.31, 5.913, 6.869], [3.46, 8.271, 5.743], [2.292, 4.21, 11.753], [8.858, 8.914, 8.569], [5.643, 9.071, 8.351], [2.835, 8.872, 10.564], [2.117, 8.838, 8.168], [7.311, 4.863, 5.08], [4.976, 3.59, 5.028], [1.847, 2.175, 7.372], [2.095, 8.552, 6.57], [9.404, 7.494, 9.122], [2.723, 9.495, 14.081], [7.72, 0.546, 9.768], [9.296, 1.217, 5.91], [9.621, 6.59, 12.141], [3.141, 3.904, 9.183], [4.357, 10.012, 8.669], [9.771, 6.56, 7.894], [8.282, 6.649, 9.922], [6.4, 3.652, 7.861], [5.002, 7.804, 5.818], [8.697, 2.614, 5.334], [0.195, 7.72, 10.096], [8.28, 0.032, 5.361], [10.3, 0.262, 9.711], [8.669, 0.633, 12.252], [3.42, 6.209, 10.441], [8.97, 0.027, 8.85], [7.355, 0.775, 11.346], [1.805, 7.34, 12.252], [6.719, 10.214, 5.765], [3.318, 1.574, 5.506], [5.481, 2.404, 7.29], [0.716, 1.188, 11.837], [10.182, 0.238, 12.701], [8.514, 4.124, 5.892], [2.308, 0.702, 9.687], [6.064, 8.851, 5.14], [6.397, 3.756, 11.025], [10.412, 9.141, 12.333], [1.253, 4.799, 7.602], [3.217, 7.528, 11.32], [7.47, 2.514, 22.038], [10.008, 9.521, 19.737], [8.935, 2.512, 23.431], [0.812, 5.994, 14.618], [5.997, 6.156, 18.091], [2.217, 6.014, 22.042], [2.217, 9.519, 22.038], [2.22, 2.517, 22.048], [10.193, 9.527, 21.841], [4.981, 7.768, 23.797], [8.88, 0.758, 20.026], [11.387, 0.793, 20.196], [8.463, 7.456, 16.744], [7.787, 4.26, 23.86], [4.944, 9.528, 21.842], [2.181, 0.753, 18.482], [3.37, 7.576, 16.134], [4.979, 4.266, 23.808], [6.357, 7.762, 22.332], [8.94, 6.011, 23.43], [11.281, 9.673, 18.21], [2.542, 7.767, 23.85], [10.195, 2.515, 21.849], [6.351, 0.764, 22.33], [2.219, 7.487, 14.54], [7.131, 2.802, 14.475], [7.671, 1.041, 16.517], [1.101, 0.767, 22.333], [6.107, 0.809, 20.204], [7.419, 7.814, 18.4], [4.705, 9.491, 19.697], [7.792, 7.762, 23.856], [4.63, 6.083, 19.702], [7.42, 0.728, 18.628], [8.94, 9.516, 23.427], [4.618, 2.448, 19.722], [11.063, 4.298, 20.131], [3.561, 0.762, 20.071], [3.689, 6.014, 23.427], [7.467, 9.514, 22.042], [3.688, 2.516, 23.436], [10.227, 4.266, 23.804], [3.55, 4.199, 19.886], [2.536, 0.764, 23.86], [3.348, 2.404, 18.116], [5.982, 2.277, 18.073], [6.112, 7.706, 20.196], [1.764, 0.617, 16.353], [10.226, 0.764, 23.806], [11.353, 7.76, 20.137], [6.145, 4.22, 19.998], [10.175, 6.157, 19.713], [7.784, 0.764, 23.856], [6.226, 9.504, 18.313], [4.978, 0.767, 23.804], [2.539, 4.268, 23.862], [1.104, 7.767, 22.328], [10.106, 2.441, 19.754], [2.193, 4.111, 18.106], [1.103, 4.264, 22.336], [11.09, 5.963, 17.894], [10.194, 6.017, 21.844], [10.232, 7.768, 23.798], [4.947, 6.012, 21.844], [3.688, 9.519, 23.426], [4.944, 2.519, 21.85], [6.352, 4.261, 22.336], [6.326, 4.132, 16.531], [7.468, 6.01, 22.045], [9.932, 6.291, 16.056], [8.372, 2.872, 18.732], [3.454, 9.722, 18.102], [2.683, 4.199, 16.207], [11.295, 2.464, 18.195], [8.75, 3.985, 14.564], [4.814, 1.105, 15.489], [6.289, 2.128, 15.994], [1.875, 4.158, 13.832], [2.973, 0.611, 14.938], [4.353, 5.649, 16.082], [11.161, 8.091, 15.956], [8.428, 5.518, 18.798], [3.597, 7.78, 19.817], [2.212, 7.857, 17.974], [7.107, 4.29, 18.334], [3.342, 5.856, 18.106], [10.3, 0.328, 14.29], [10.146, 9.97, 16.238], [10.176, 3.509, 13.609], [8.858, 7.798, 19.813], [9.448, 4.221, 16.277], [8.541, 5.791, 14.482], [8.713, 9.686, 18.099], [2.591, 2.002, 13.92], [4.619, 7.958, 12.037], [3.42, 5.914, 14.128]]}, "run_times": ["melt and quench of 2 cells with the learned potential PET-MAD, 64 runs (168 atoms): 2,430 to 6,181 s each on 4 vCPUs (AMD EPYC, Intel Xeon).", "r²SCAN relaxation, 128 runs (168 atoms): 105 to 1,023 s each on 16 vCPUs (AMD EPYC, Intel Xeon).", "HSE06 single point, 4 runs (168 atoms): 433 to 1,474 s each on 16 vCPUs (AMD EPYC, Intel Xeon)."]}